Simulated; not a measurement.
{"material": "amorphous Si₃N₄", "defect": "Co in place of Si", "method": "These results are calculated by density functional theory, in the hybrid HSE06 unless a key names another functional. The film is modelled by 6 periodic cells, with no surface, which were chosen from 32 for a low energy, a wide gap and few dangling bonds. First learned NEP potentials quenched them from the melt at about 20 K/ps and a chosen density, with springs against gas molecules, and the learned PET-MAD-S 1.6 annealed those. r²SCAN then aged each by keeping whichever of over 100 local disturbances lowered it, and r²SCAN+rVV10 relaxed it to zero stress. Plain r²SCAN then relaxed its atoms once more. Each site is a random Si atom of a cell. The film only relaxes about the defect, and isn't melted or annealed with it, so an impurity that was there during growth may be bonded otherwise. Our plane-wave PAW DFT code relaxed each charge at fixed volume and spin, first in r²SCAN (500 eV) from distorted starts and from the neighbouring charges' structures, and then in HSE06 (450 eV) from the best of those, at Γ. Spin–orbit coupling and zero-point motion are left out. Charged cells have Kumagai and Oba's correction, and vertical levels that of Gake et al., both in our own code, with the film's dielectric constants from perturbation theory in r²SCAN, at Γ in one to three of its cells.", "known_error": "In our tests, mostly on vacancies, H and main-group guests in oxides and nitrides, a site's thermodynamic level in HSE06 moved by 0.05 eV in VASP at the same structures (root mean square), by 0.2 in a cell four times as large, and by 0.2 with 60% more starts, which moved a mean of six sites by 0.1. Most hardly moved, and a few by 1 eV or more. Those starts moved HSE06's vertical levels by 0.4 eV, and formation energies in both HSE06 and r²SCAN by 0.2, apart from two sites in Si₃N₄. Where we compared them, HSE06's gaps of such cells lay from about 1.5 eV under measured ones (SiO₂ and AlN) to about 1 over (Nb₂O₅), so whether a level near an edge is in a real film's gap isn't settled.", "check_against_measurements": "We found no measured level of an identified defect in an amorphous nitride. In HSE06, eleven vertical levels in amorphous oxides were 0.9 eV from measured absorption, photoemission and detrapping energies (root mean square), which misses our bar of 0.6, though an absorption also has the attraction that these leave out. The error in a change was 1.2 eV, against 2.1 for predicting none. HSE06's thermodynamic levels in two silicate glasses failed against redox potentials in melts: under 80% of pairs were in order, and changes were worse than predicting none. A melt compensates each charge and these cells don't, and the errors follow the defect's charge, by about 1 eV for each unit.", "warnings": [], "definitions": "A level is the Fermi level at which two relaxed charges are equal in energy, whatever barrier lies between them. A vertical level keeps the atoms of its first charge, and has no attraction between electron and hole. Each method's edges are its own highest filled and lowest empty levels of the same cell with nothing added. They can be tail states, and they and the film's own traps can lie on the miscoordinated atoms that a fast quench leaves. U is the level at which a charge gains an electron less that at which it loses one. It is given only at sites where every carrier is on or beside the defect, and the spin on the Co changes in both steps with no bond between anions made or broken, so its mean needn't be the difference of the mean levels. A carrier counts as spread if under about half of it lies in a sphere of 15 atoms' volume. So small a cell can't hold a shallow, hydrogen-like state. A state with no unpaired electron is spin-restricted. Each method has its own state of each charge, which is the lowest that it found, except that one with a spread carrier has to be 0.7 eV lower to count, and one with a carrier trapped elsewhere 0.5 eV. Charges that weren't tried can be lower, as the film itself can trap further carriers. A bond is any contact within 0.45 Å of the covalent radii's sum that no third atom bridges at over 80°. Formation energies have the Fermi level at the method's own valence edge, and exchange atoms with fcc Co and Si. They leave out what the glass itself gained, where undoing the defect shows a gain. If the Co held all the change, its formal valence would be the charge plus 4. An atom's spin or share is that in its Voronoi cell.", "charges_tried": ["+1", "0", "−1", "−2", "−3"], "site": "4 of 6", "place_angstrom": [0.98, 4.37, 1.87], "bonds_of_the_Si_that_was_there_in_r2scan": "N at 1.72, N at 1.73, N at 1.75, N at 1.81 Å", "the_host_cells_atoms_by_number_of_bonds_in_r2scan": {"N": {"2": 3, "3": 56, "4": 5}, "Si": {"4": 46, "5": 2}}, "structure_before_relaxing_made_from_the_r2scan_host": {"lattice_angstrom": [[10.895, -0.11, -0.23], [-0.111, 10.593, 0.037], [-0.231, 0.037, 10.568]], "positions_angstrom": {"N1": [8.18, 4.23, 0.93], "N2": [6.52, 0.1, 9.46], "N3": [7.82, 9.2, 4.79], "N4": [3.16, 2.53, 0.58], "N5": [0.16, 4.86, 8.09], "N6": [5.73, 0.32, 6.84], "N7": [5.23, 3.56, 2.25], "N8": [5.9, 0.13, 4.06], "N9": [1.57, 10.33, 7.78], "N10": [7.11, 6.58, 0.59], "N11": [5.29, 4.15, 7.15], "N12": [2.09, 9.65, 10.44], "N13": [7.27, 9.54, 2.02], "N14": [4.32, 7.58, 6.56], "N15": [3.23, 3.65, 5.17], "N16": [2.48, 4.24, 2.72], "N17": [7.47, 2.34, 8.16], "N18": [1.25, 0.19, 2.22], "N19": [9.86, 2.35, 6.88], "N20": [9.54, 6.27, 9.98], "N21": [8.59, 1.46, 0.4], "N22": [4.88, 6.47, 9.06], "N23": [1.02, 7.09, 6.51], "N24": [9.58, 3.28, 4.01], "N25": [4.81, 5.26, 4.49], "N26": [6.9, 1.74, 2.34], "N27": [1.92, 1.7, 6.45], "N28": [6.91, 8.38, 7.76], "N29": [8.71, 10.39, 7.96], "N30": [4.51, 9.2, 8.72], "N31": [4.66, 8.19, 0.63], "N32": [4.71, 6.1, 1.79], "N33": [8.92, 7.16, 2.11], "N34": [7.29, 5.13, 8.63], "N35": [2.18, 9.92, 4.8], "N36": [9.76, 3.53, 9.56], "N37": [10.87, 2.75, 1.55], "N38": [7.17, 5.26, 3.31], "N39": [8.37, 8.78, 10.25], "N40": [5.85, 2.62, 10.38], "N41": [7.79, 4.11, 5.99], "N42": [1.22, 1.8, 4.05], "N43": [1.27, 2.48, 8.97], "N44": [5.33, 8.03, 3.6], "N45": [9.33, 7.93, 6.5], "N46": [3.6, 4.05, 9.38], "N47": [-0.28, 8.82, 8.97], "N48": [2.66, 8.55, 2.48], "N49": [1.31, 4.8, 0.21], "N50": [10.42, 10.21, 5.78], "N51": [2.99, 6.85, 4.39], "N52": [9.47, 0.51, 3.03], "N53": [5.72, 2.46, 4.88], "N54": [2.82, 5.52, 7.28], "N55": [0.02, 5.5, 2.73], "N56": [2.38, 7.81, 8.79], "N57": [3.78, 1.49, 3.0], "N58": [8.13, 1.24, 5.53], "N59": [3.88, 1.31, 8.79], "N60": [9.49, 5.95, 4.81], "N61": [0.95, 4.51, 5.32], "N62": [0.29, 7.95, 4.06], "N63": [0.25, 8.2, 1.18], "N64": [6.75, 6.78, 5.57], "Si65": [7.53, 9.54, 8.91], "Si66": [2.08, 3.61, 10.06], "Si67": [6.29, 0.96, 5.51], "Si68": [5.5, 5.11, 2.94], "Si69": [5.27, 7.87, 7.98], "Si70": [10.62, 7.15, 2.35], "Si71": [8.03, 5.71, 1.96], "Si72": [4.94, 7.01, 5.02], "Si73": [5.34, 6.65, 0.23], "Si74": [1.35, 0.1, 6.06], "Si75": [7.65, 8.09, 6.18], "Si76": [7.79, 5.53, 4.99], "Si77": [4.2, 5.05, 8.19], "Si78": [5.13, 0.16, 8.33], "Si79": [10.46, 7.28, 5.35], "Si80": [6.63, 3.06, 1.33], "Si81": [-0.21, 3.17, 8.38], "Si82": [4.85, 3.74, 5.55], "Si83": [8.1, 0.59, 1.91], "Si84": [1.75, 2.88, 5.28], "Si85": [2.38, 0.58, 3.5], "Si86": [2.02, 8.28, 4.08], "Si87": [7.11, 1.65, 9.69], "Si88": [3.44, 8.7, 9.91], "Si89": [10.62, 5.05, 9.49], "Si90": [6.99, 3.97, 7.55], "Si91": [8.9, 2.9, 5.45], "Si92": [9.89, 9.35, 7.28], "Si93": [9.53, 2.9, 0.5], "Si94": [7.93, 5.56, 10.0], "Si95": [7.91, 8.21, 1.15], "Si96": [9.12, -0.08, 4.68], "Si97": [1.35, 9.15, 8.96], "Si98": [4.19, 7.75, 2.26], "Si99": [2.68, 7.22, 7.19], "Si100": [3.54, 2.98, 2.14], "Si101": [11.0, 1.32, 2.58], "Si102": [2.93, 5.1, 4.26], "Si103": [5.48, 1.63, 3.37], "Si104": [6.51, 9.3, 3.63], "Si105": [1.56, 9.36, 1.39], "Si106": [1.18, 5.39, 6.84], "Si107": [2.27, 1.35, 8.1], "Si108": [10.42, 4.69, 4.07], "Si109": [8.53, 1.32, 7.27], "Si110": [9.9, 7.98, 10.1], "Si111": [4.21, 2.55, 9.93], "Co112": [0.98, 4.37, 1.87]}}, "gap_in_hse06_ev": 4.14, "gap_in_r2scan_ev": 3.26, "levels": [{"charges": "+1/0", "above_valence_edge_in_hse06_ev": 0.25, "below_conduction_edge_in_hse06_ev": 3.89, "above_valence_edge_in_r2scan_ev": -0.47, "notes_on_hse06": ["Here a carrier lies mainly on the film's atoms beyond the defect's first neighbours at charge +1 and 0, in a trap that the film has anyway or that the defect made."]}, {"charges": "0/−1", "above_valence_edge_in_hse06_ev": 0.59, "below_conduction_edge_in_hse06_ev": 3.55, "above_valence_edge_in_r2scan_ev": 0.1, "notes_on_hse06": ["Here a carrier lies mainly on the film's atoms beyond the defect's first neighbours at charge 0, in a trap that the film has anyway or that the defect made."]}, {"charges": "−1/−2", "above_valence_edge_in_hse06_ev": 1.22, "below_conduction_edge_in_hse06_ev": 2.92, "above_valence_edge_in_r2scan_ev": 1.04}, {"charges": "−2/−3", "above_valence_edge_in_hse06_ev": 4.42, "below_conduction_edge_in_hse06_ev": -0.28, "above_valence_edge_in_r2scan_ev": 3.51, "notes_on_hse06": ["Here it lies above the conduction edge, so charge −3 is at best metastable."]}], "vertical_levels": [{"from_charge": "−1", "to_charge": "−2", "above_valence_edge_in_hse06_ev": 1.85, "below_conduction_edge_in_hse06_ev": 2.29}, {"from_charge": "−2", "to_charge": "−1", "above_valence_edge_in_hse06_ev": 0.6, "below_conduction_edge_in_hse06_ev": 3.53}, {"from_charge": "−2", "to_charge": "−3", "above_valence_edge_in_hse06_ev": 4.99, "below_conduction_edge_in_hse06_ev": -0.85, "notes_on_hse06": ["Here it lies within the conduction band."]}, {"from_charge": "−3", "to_charge": "−2", "above_valence_edge_in_hse06_ev": 3.67, "below_conduction_edge_in_hse06_ev": 0.47}], "u_by_charge_in_hse06_ev": {"−2": 3.2}, "states_in_hse06": [{"charge": "+1", "unpaired_electrons": 4, "carriers": "some trapped elsewhere in the film", "lowest_of_the_charges_tried_at_fermi_levels": "below 0.25 eV", "formation_energy_in_r2scan_ev": 4.85, "correction_included_in_hse06_ev": 0.37, "bonds_of_the_added_Co": "N at 1.88, N at 1.91, N at 1.92, N at 2.01 Å", "atoms_with_most_spin": [{"atom": "Co112", "spin": 3.02}, {"atom": "N6", "spin": 0.78, "from_the_added_atom_angstrom": 8.0, "bonds": "Si at 1.66, Si at 1.69 Å"}, {"atom": "N34", "spin": -0.74, "from_the_added_atom_angstrom": 5.6, "bonds": "Si at 1.66, Si at 1.68 Å"}, {"atom": "N16", "spin": 0.24, "from_the_added_atom_angstrom": 1.9, "bonds": "Si at 1.73, Si at 1.73, Co at 1.88 Å"}], "trapped_pairs": [{"what": "a pair of holes", "mainly_on": [{"atom": "N34", "share": 0.61, "from_the_added_atom_angstrom": 5.6, "bonds": "Si at 1.66, Si at 1.68 Å"}]}], "other_minima": [{"uncorrected_energy_over_this_in_hse06_ev": 0.59, "unpaired_electrons": 4}, {"uncorrected_energy_over_this_in_hse06_ev": 0.79, "unpaired_electrons": 4}], "unpaired_electrons_tried_in_either_method": [0, 2, 4], "starts": {"HSE06": 3, "r²SCAN": 18}, "largest_force_ev_per_angstrom": 0.049, "relaxed_positions_of_atoms_that_moved_over_0.15_angstrom": {"N10": [7.05, 6.78, 0.34], "N16": [2.59, 4.35, 2.73], "N34": [7.24, 4.97, 8.82], "N37": [10.76, 2.61, 1.52], "N38": [7.34, 5.21, 3.38], "N49": [1.31, 4.88, 0.08], "N55": [-0.41, 5.47, 2.79], "Si68": [5.68, 5.13, 2.92], "Si71": [8.67, 5.41, 2.32], "Si94": [7.87, 5.65, 10.19], "Si102": [3.1, 5.16, 4.18]}}, {"charge": "0", "unpaired_electrons": 5, "carriers": "some trapped elsewhere in the film", "lowest_of_the_charges_tried_at_fermi_levels": "above 0.25 eV and below 0.59 eV", "formation_energy_in_r2scan_ev": 4.38, "bonds_of_the_added_Co": "N at 1.88, N at 1.91, N at 1.92, N at 2.01 Å", "atoms_with_most_spin": [{"atom": "Co112", "spin": 3.01}, {"atom": "N34", "spin": 0.73, "from_the_added_atom_angstrom": 5.6, "bonds": "Si at 1.66, Si at 1.68 Å"}, {"atom": "N16", "spin": 0.24, "from_the_added_atom_angstrom": 1.9, "bonds": "Si at 1.73, Si at 1.73, Co at 1.88 Å"}, {"atom": "N37", "spin": 0.24, "from_the_added_atom_angstrom": 1.9, "bonds": "Si at 1.68, Si at 1.72, Co at 1.91 Å"}], "other_minima": [{"uncorrected_energy_over_this_in_hse06_ev": 0.0, "unpaired_electrons": 3}, {"uncorrected_energy_over_this_in_hse06_ev": 0.29, "unpaired_electrons": 5}, {"uncorrected_energy_over_this_in_hse06_ev": 0.29, "unpaired_electrons": 3}], "unpaired_electrons_tried_in_either_method": [1, 3, 5], "starts": {"HSE06": 4, "r²SCAN": 24}, "largest_force_ev_per_angstrom": 0.017, "relaxed_positions_of_atoms_that_moved_over_0.15_angstrom": {"N10": [7.06, 6.79, 0.34], "N16": [2.6, 4.35, 2.73], "N34": [7.22, 4.99, 8.81], "N37": [10.77, 2.61, 1.52], "N38": [7.35, 5.21, 3.38], "N49": [1.33, 4.88, 0.07], "N55": [-0.41, 5.47, 2.79], "Si68": [5.68, 5.14, 2.92], "Si71": [8.67, 5.41, 2.31], "Si94": [7.87, 5.66, 10.18], "Si102": [3.11, 5.16, 4.17], "Si108": [10.39, 4.64, 4.21]}}, {"charge": "−1", "unpaired_electrons": 4, "carriers": "on or beside the defect", "lowest_of_the_charges_tried_at_fermi_levels": "above 0.59 eV and below 1.22 eV", "formation_energy_in_r2scan_ev": 4.48, "correction_included_in_hse06_ev": 0.12, "bonds_of_the_added_Co": "N at 1.88, N at 1.91, N at 1.92, N at 2.02 Å", "atoms_with_most_spin": [{"atom": "Co112", "spin": 3.0}, {"atom": "N37", "spin": 0.25, "from_the_added_atom_angstrom": 1.9, "bonds": "Si at 1.68, Si at 1.72, Co at 1.91 Å"}, {"atom": "N16", "spin": 0.23, "from_the_added_atom_angstrom": 1.9, "bonds": "Si at 1.73, Si at 1.73, Co at 1.88 Å"}, {"atom": "N49", "spin": 0.19, "from_the_added_atom_angstrom": 1.9, "bonds": "Si at 1.70, Si at 1.71, Co at 1.92 Å"}], "other_minima": [{"uncorrected_energy_over_this_in_hse06_ev": 0.31, "unpaired_electrons": 2}], "unpaired_electrons_tried_in_either_method": [0, 2, 4], "starts": {"HSE06": 2, "r²SCAN": 16}, "largest_force_ev_per_angstrom": 0.041, "relaxed_positions_of_atoms_that_moved_over_0.15_angstrom": {"N10": [7.05, 6.79, 0.34], "N16": [2.6, 4.35, 2.73], "N34": [7.25, 5.03, 8.77], "N37": [10.76, 2.61, 1.54], "N38": [7.35, 5.22, 3.36], "N49": [1.34, 4.89, 0.07], "N55": [-0.41, 5.47, 2.78], "Si68": [5.69, 5.14, 2.91], "Si71": [8.66, 5.41, 2.28], "Si94": [7.85, 5.67, 10.08], "Si102": [3.12, 5.16, 4.16]}}, {"charge": "−2", "unpaired_electrons": 3, "carriers": "on or beside the defect", "lowest_of_the_charges_tried_at_fermi_levels": "above 1.22 eV", "formation_energy_in_r2scan_ev": 5.52, "correction_included_in_hse06_ev": 0.66, "bonds_of_the_added_Co": "N at 1.95, N at 1.98, N at 2.01, N at 2.04 Å", "atoms_with_most_spin": [{"atom": "Co112", "spin": 2.64}], "unpaired_electrons_tried_in_either_method": [1, 3], "starts": {"HSE06": 1, "r²SCAN": 13}, "largest_force_ev_per_angstrom": 0.037, "relaxed_positions_of_atoms_that_moved_over_0.15_angstrom": {"N10": [7.06, 6.8, 0.32], "N16": [2.66, 4.37, 2.74], "N32": [4.87, 6.12, 1.79], "N34": [7.25, 5.03, 8.77], "N37": [10.75, 2.54, 1.52], "N38": [7.36, 5.22, 3.37], "N49": [1.37, 4.95, 0.0], "N55": [-0.45, 5.5, 2.79], "N60": [9.51, 5.92, 4.97], "Si68": [5.69, 5.13, 2.91], "Si71": [8.66, 5.42, 2.27], "Si102": [3.12, 5.14, 4.17]}}, {"charge": "−3", "unpaired_electrons": 2, "carriers": "on or beside the defect", "formation_energy_in_r2scan_ev": 9.03, "correction_included_in_hse06_ev": 1.63, "bonds_of_the_added_Co": "N at 2.02, N at 2.03, N at 2.05, N at 2.06 Å", "atoms_with_most_spin": [{"atom": "Co112", "spin": 2.02}], "other_minima": [{"uncorrected_energy_over_this_in_hse06_ev": -0.4, "unpaired_electrons": 2, "carriers": "some trapped elsewhere in the film"}, {"uncorrected_energy_over_this_in_hse06_ev": -0.38, "unpaired_electrons": 4, "carriers": "some trapped elsewhere in the film"}], "unpaired_electrons_tried_in_either_method": [0, 2, 4], "starts": {"HSE06": 3, "r²SCAN": 17}, "largest_force_ev_per_angstrom": 0.023, "relaxed_positions_of_atoms_that_moved_over_0.15_angstrom": {"N5": [0.02, 4.88, 8.0], "N10": [7.06, 6.82, 0.3], "N16": [2.64, 4.37, 2.72], "N32": [4.89, 6.11, 1.78], "N34": [7.22, 5.02, 8.79], "N37": [10.77, 2.46, 1.53], "N38": [7.35, 5.22, 3.38], "N49": [1.43, 5.0, -0.06], "N55": [-0.5, 5.51, 2.83], "N60": [9.5, 5.91, 5.0], "Si68": [5.69, 5.11, 2.92], "Si71": [8.65, 5.43, 2.27], "Si102": [3.11, 5.12, 4.14], "Co112": [0.82, 4.38, 1.76]}}]}